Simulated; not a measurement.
{"formula": "Ca3Hf3TaN8", "space_group": "R-3m", "property": "magnetic ground state among collinear orders", "method": {"name": "r²SCAN", "program": "dft", "known_error": "On metals with no moment on V to Ni or in an f shell in our tests, it told rightly whether a magnet has a net moment or is an antiferromagnet in 4 of 7, gave moments to 7 of 18 that have no magnetic order, and made weak magnets' moments several times too large. Its competing phases and elements may have used any of our builds. Put on one zero, their energies agreed within 0.13 meV per atom in nine of ten, but about one magnetic run in fifty ended in another state."}, "notes": ["The moments are spins alone, and a site's is that within a sphere whose radius is about 0.4 of its atom's shortest bond.", "A label such as N2 counts that element's sites, in the structure's order.", "The values with spin–orbit coupling rest on a further run, with no atom moved and the spins started along c. All the others leave it out."], "caution": "Some of these results are doubtful; see the notes after them.", "structure": {"cell": {"a": 6.459, "c": 16.851}, "sites": [["Ca", "9d", 0.5, 0, 0.5], ["Hf", "9e", 0.5, 0, 0], ["Ta", "3a", 0, 0, 0], ["N", "6c", 0, 0, 0.2624], ["N", "18h", 0.1591, 0.8409, 0.0667]], "relaxed_in": "r²SCAN", "starting_structure": "a calculated one from the Alexandria database"}, "values": {"magnetic_order": "ferromagnetic", "kind_of_order_is_decided_in_this_method": false, "net_moment_μB_per_formula_unit": 0.87, "magnetisation_T": 0.05, "site_moments_μB": {"N2": 0.13}, "spin_polarisation_at_fermi_level_percent": -50, "with_spin_orbit": {"net_spin_moment_μB_per_formula_unit": 0.69}, "without_it_on_the_same_k_points": {"net_spin_moment_μB_per_formula_unit": 0.72}, "list_of_orders": [{"order": "parallel spins", "energy_meV_per_magnetic_atom": 0}, {"order": "no moments", "energy_meV_per_magnetic_atom": 3.2}]}, "ground_state": {"method": "r²SCAN", "program": "dft", "energy_above_hull_meV_per_atom": 111}, "notes_on_the_results": {"notes": ["By their coarse meshes of k-points, the list's energies can be several meV off.", "The polarisation is averaged over about 0.1 eV, and is negative since it favours the minority spin.", "The magnetic order is undecided, since no order with opposed spins was tried. The values are for parallel spins. DFT often gives a metal weak moments that the real one lacks, so this one's may not be real.", "This is the lowest state found from two collinear starts. The list's distances and energies, per magnetic atom, are from rougher runs with fewer k-points, on the structure relaxed from parallel spins. With the full k-points, and relaxed only where that promised a gain, the best other state lies 3.8 meV per magnetic atom higher. The atoms that count as magnetic here are 3/4 of the N.", "The ground state's Fermi level lies about 0.5 eV below a gap of about 0.9 eV, with 1 hole between them for every 15 atoms. It isn't a half-metal: the majority spin has a gap of 1.14 eV, but the Fermi level lies 0.23 eV below it."]}}